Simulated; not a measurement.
{"material": "amorphous Si₅₅N₂₂H₁₇O₆ at 2.617 g/cm³", "nominal_atomic_percent": {"H": 17.0, "N": 22.0, "O": 6.0, "Si": 55.0}, "how_its_cells_were_made": "Learned potentials (NEPs) cooled 6 melts of about 114 atoms (starting temperature 3200 to 3800 K) at 7 to 120 K/ps, at the stated density. Of several coolings of each, the amorphous one of lowest energy was annealed by the learned potential PET-MAD. The amorphous ones were 5 from NEP89 and 1 from the NEP fitted to PBEsol. VASP, in r²SCAN+rVV10 without spin, then relaxed each glass's atoms at 0 K. Springs hindered gas molecules from forming while it was hot, and O from bonding to C or H. The density is an input. So fast a quench leaves far more dangling bonds than a real film has, and the composition may really crystallise or unmix.", "cell": "Number 2 of 6. One cell's values scatter about the glass's.", "atoms_in_the_cell": {"H": 19, "N": 25, "O": 7, "Si": 63}, "structure": {"method": "A learned potential's quench, last relaxed in r²SCAN+rVV10 by our DFT code.", "cubic_cell_side_angstrom": 11.261, "positions_angstrom": {"H": [[8.67, 8.55, 9.07], [0.78, 5.03, 3.74], [7.07, 10.12, 1.96], [9.59, 5.3, 0.91], [7.03, 0.47, 0.43], [10.61, 7.64, 9.59], [0.73, 5.16, 1.88], [9.11, 7.28, 2.2], [10.04, 2.68, 5.19], [2.09, 5.88, 5.0], [8.27, 3.05, 1.59], [0.52, 5.79, 8.81], [4.61, 9.16, 8.42], [6.9, 0.7, 2.8], [0.4, 1.66, 11.18], [1.03, 9.73, 9.45], [11.14, 6.7, 0.16], [7.2, 3.59, 3.88], [5.21, 2.37, 9.94]], "N": [[9.32, 2.42, 10.49], [9.37, 5.01, 3.53], [6.32, 9.74, 10.34], [9.48, 4.56, 8.65], [2.31, 6.02, 11.17], [4.02, 8.26, 10.71], [10.6, 5.62, 5.89], [0.08, 4.25, 10.83], [8.48, 6.66, 7.26], [10.33, 0.63, 8.76], [6.12, 7.92, 1.37], [7.34, 2.78, 8.35], [0.58, 1.23, 6.46], [7.35, 4.27, 10.66], [7.25, 5.41, 1.92], [8.49, 4.06, 6.05], [1.81, 1.01, 9.08], [7.16, 6.19, 4.76], [4.78, 6.24, 3.26], [7.06, 7.01, 10.04], [10.81, 2.93, 4.55], [0.59, 3.29, 8.23], [5.09, 5.61, 0.34], [9.37, 7.99, 4.89], [3.77, 11.03, 9.82]], "O": [[10.6, 2.88, 1.78], [8.47, 8.83, 0.32], [9.85, 9.53, 2.44], [0.77, 7.89, 2.12], [9.68, 0.01, 0.33], [10.99, 9.11, 0.14], [9.26, 1.11, 3.17]], "Si": [[6.23, 5.51, 10.24], [4.63, 1.17, 7.14], [0.45, 1.56, 8.19], [11.13, 4.52, 9.15], [10.73, 2.79, 0.16], [10.69, 1.87, 3.04], [10.91, 7.32, 5.37], [9.28, 0.73, 10.15], [6.71, 8.96, 2.82], [3.6, 4.96, 10.89], [6.09, 0.72, 1.56], [8.91, 5.83, 2.1], [5.26, 3.68, 5.53], [3.15, 2.89, 0.61], [1.17, 2.47, 5.33], [2.25, 6.0, 6.49], [7.36, 0.84, 5.76], [2.39, 7.58, 10.36], [2.45, 2.66, 3.28], [7.27, 2.96, 6.62], [7.98, 4.69, 4.5], [3.0, 0.07, 8.26], [9.7, 9.73, 0.84], [7.94, 7.39, 5.74], [10.78, 4.72, 4.41], [4.43, 6.57, 6.83], [6.05, 1.68, 8.92], [2.62, 0.86, 10.63], [1.44, 10.09, 4.59], [7.69, 7.59, 8.5], [6.6, 8.83, 6.89], [4.64, 2.31, 3.82], [0.1, 8.71, 8.89], [8.88, 9.19, 3.74], [5.22, 2.78, 1.62], [0.75, 5.56, 0.47], [5.22, 0.4, 5.0], [4.58, 5.12, 8.69], [3.6, 7.56, 3.14], [4.32, 8.51, 1.12], [1.38, 0.64, 3.11], [11.01, 11.06, 5.82], [10.09, 10.37, 7.82], [7.2, 11.09, 9.6], [4.66, 9.58, 9.83], [7.01, 8.36, 11.1], [5.45, 5.85, 4.86], [8.38, 3.52, 9.52], [9.32, 5.2, 7.05], [2.47, 9.75, 6.64], [2.04, 10.85, 1.2], [1.11, 7.92, 7.05], [4.73, 9.5, 3.94], [5.75, 6.2, 1.8], [3.92, 3.35, 7.33], [1.73, 3.86, 7.03], [7.16, 3.87, 1.08], [4.47, 8.76, 6.21], [7.84, 10.61, 7.42], [4.25, 10.64, 1.89], [9.07, 0.12, 4.5], [1.27, 7.87, 3.68], [1.19, 8.73, 0.76]]}}, "density": {"method": "It's an input.", "g_per_cm3": 2.62}, "pressure": {"method": "The static pressure at that density, in r²SCAN+rVV10 by our DFT code.", "known_error": "It was within 1.5 GPa of VASP's in 19 films. It depends on the quench, and isn't a prediction of a deposited film's stress.", "gpa": 6.1}, "thermal_conductivity": {"method": "Calculated by the harmonic theory of Allen and Feldman, in r²SCAN+rVV10 without spin, by our plane-wave PAW DFT code. That relaxed the cell's atoms again at its volume, to 0.003 eV/Å, and found its force constants by perturbation theory, at 500 eV and the k-point (¼, ¼, ¼). They were interpolated to 4×4×4 wavevectors. The long-ranged forces of the Born charges are left out in this cell, where the filled and empty levels at that k-point, which may be a defect's, lie within 0.5 eV, and the levels there are smeared by 0.05 eV. A mode's diffusivity sums its couplings to the others by the heat flux, and we gave that sum's delta function a Gaussian's standard deviation of 1.4 meV, which is four spacings of the lower half of the modes. The modes have Bose–Einstein statistics, and the structure is frozen at every temperature. Anharmonicity, the long free paths of sound waves, any electrons' heat and a film's interfaces are left out.", "known_error": "It failed its check, and can read far too low. For 17 films of silicon nitride, silicon and carbon at room temperature, it gave a median 0.7 of the measured value, and 0.4 to 1.0 for eight in ten. It told them apart no better than one constant does. Hydrogenated silicon came out at a third of the measured value, and a bulk diamond-like carbon at under a tenth. Three carbon films read 0.8 to 1.5 at room temperature, and 0.4 to 0.9 at 100 K.", "cautions": ["Some of these results are doubtful; see the notes after them."], "at_300_k_w_per_m_k": 0.802, "along_x_y_and_z_at_300_k_w_per_m_k": [0.779, 0.767, 0.858], "by_temperature_w_per_m_k": {"100 K": 0.409, "150 K": 0.576, "200 K": 0.684, "250 K": 0.754, "300 K": 0.802, "400 K": 0.859, "500 K": 0.891, "600 K": 0.91}, "notes_on_the_results": {"cautions": ["In this cell, halving or doubling the Gaussian changes the value at 100 K by 10%."]}}, "run_times": ["r²SCAN+rVV10 relaxation, perturbation theory and Allen–Feldman sums in our DFT code (114 atoms): 704 s on 16 vCPUs (AMD EPYC)."]}